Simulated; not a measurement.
{"formula": "Pt8InAl2", "space_group": "C2/m", "property": "plasma frequency and Fermi velocity", "method": {"name": "r²SCAN", "program": "The DFT code and BoltzTraP2 26.3.1", "known_error": "In our tests on 28 metals, its plasma frequencies missed the measured ones by 13% in the median and were mostly too high, most of all in the magnets Fe and FeSn, at 1.7 and 2.6 times the measured."}, "notes": ["BoltzTraP2 interpolated the bands from 2740 irreducible k-points. The sums over the Fermi surface are at 300 K, without spin–orbit coupling. The plasma frequency is Drude's, unscreened. All electrons are taken to have one mean free path λ, which isn't calculated. Correlations that make electrons heavier are left out."], "structure": {"cell": {"a": 14.016, "b": 3.998, "c": 6.35, "beta": 107.71}, "sites": [["Pt", "4i", 0.101, 0, 0.4734], ["Pt", "4i", 0.1795, 0, 0.9335], ["Pt", "4i", 0.3435, 0, 0.7684], ["Pt", "4i", 0.4549, 0, 0.2766], ["In", "2a", 0, 0, 0], ["Al", "4i", 0.28, 0, 0.3434]], "relaxed_in": "r²SCAN", "starting_structure": "a calculated one from the Alexandria database"}, "values": {"plasma_frequency_eV": 3.83, "rms_fermi_velocity_1e5_m_per_s": 3.85, "resistivity_times_mean_free_path_1e-16_ohm_m2": 14.5, "lowest_plasma_frequency_eV": 3.44, "highest_plasma_frequency_eV": 4.36, "resistivity_times_mean_free_path_along_best_axis_1e-16_ohm_m2": 11.7, "resistivity_times_mean_free_path_along_worst_axis_1e-16_ohm_m2": 18.7}, "ground_state": {"method": "r²SCAN", "program": "dft", "energy_above_hull_meV_per_atom": 81, "magnetic_order": "none"}, "notes_on_the_results": {"notes": ["The plasma frequency is 4.36 eV at 19° from c, 3.62 along b and 3.44 at 19° from the normal to the bc plane, with a root mean square of 3.83. On their own k-mesh, these sums have 0.58 states per eV and atom at the Fermi level.", "The resistivity times λ is 11.7 × 10⁻¹⁶ Ω m² at 13° from c, 14.8 along b and 18.7 at 13° from the normal to the bc plane, with a harmonic mean of 14.5."]}, "run_times": {"this_property": ["r²SCAN single point with band energies, 9 runs (11 atoms, 270 k-points): from 13 s (bands at 121 k-points) to 33 s (bands at 348 k-points) on 16 vCPUs, summing to 2.5 min.", "BoltzTraP2, band interpolation and Boltzmann transport, 4 runs (11 atoms, 7 bands): from 11 s (121 irreducible k-points) to 73 s (2,740 irreducible k-points) on 4 vCPUs (AMD EPYC), summing to 1.9 min.", "Together these used 47 vCPU-minutes."]}}